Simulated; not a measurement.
{"formula": "Tc", "space_group": "P6_3/mmc", "property": "relaxed structure and ground state", "method": {"name": "HSEsol", "program": "dft", "in_general": "The crystal is relaxed with density functional theory in a plane-wave PAW code, using HSEsol, a hybrid of PBEsol with a quarter of exact exchange at short range, with spin. DFT starts from a learned potential's guess (PET-MAD or PET-OMat) where that lies near the starting structure, and from the starting structure too where the guess goes far. A few collinear magnetic orders are tried wherever a moment survives, and the relaxation keeps the starting symmetry unless such an order lowers it. All this is at 0 K, for perfectly ordered crystals, without zero-point energy, spin–orbit coupling, a Hubbard U or long-range dispersion forces. Here r²SCAN relaxes each crystal first and searches its magnetic orders. HSEsol then relaxes it again on a coarser k-mesh, and its energy is corrected to the usual mesh by the change that r²SCAN shows between the two. In HSE06, where we tested it, that leaves an error of about 2 meV per atom in an insulator, and up to 20 in a metal. Where both functionals give a crystal no moments and a gap of over 0.15 eV, and r²SCAN shows that the coarser mesh displaces its structure, that is corrected in the same way.", "caveats": ["HSEsol keeps HSE06's screening length, which HSE06's authors chose partly by its agreement with 13 solids' measured band gaps."]}, "notes": ["Technetium has no stable isotope, so this crystal is radioactive.", "HSEsol began from r²SCAN's result, and ran on a coarser k-mesh. Its energy is corrected to the usual mesh by the change that r²SCAN shows between the two, which in a metal leaves it uncertain by 5 to 20 meV per atom."], "values": {"volume_Å3_per_atom": 13.68, "density_g_per_cm3": 11.88, "formation_energy_eV_per_atom": 0.0, "band_gap_eV": 0.0, "magnetic_order": "none"}, "structure": {"cell": {"a": 2.704, "c": 4.322}, "sites": [["Tc", "2c", "1/3", "2/3", 0.25]], "relaxed_in": "HSEsol", "starting_structure": "a measured one from the Crystallography Open Database", "before_relaxation": {"space_group": "P6_3/mmc", "cell": {"a": 2.74, "c": 4.398}, "sites": [["Tc", "2c", "1/3", "2/3", 0.25]]}}, "measured": ["Measured at an unlisted temperature: a = 2.740 Å and c = 4.398 Å (Trzebiatowski and Rudzinski, Journal of the Less-Common Metals 6, 244, 1964; COD 1541062). The relaxed volume is 4.3% smaller."], "notes_on_the_results": {"notes": ["Relaxed Tc: space group P6_3/mmc, 2 atoms in the primitive cell, 13.68 Å³ per atom, 11.88 g/cm³", "Neighbours: Tc has 12 Tc (6 at 2.67 and 6 at 2.70 Å) [anticuboctahedron].", "Formation energy: 0.000 eV per atom, from hcp Tc (space group P6_3/mmc).", "Magnetism: no moments. No lower state with moments came from a search in r²SCAN, or from a start with high spins in HSEsol.", "r²SCAN had relaxed the crystal to 14.20 Å³ per atom.", "Band gap (HSEsol): none, so it is a metal."]}, "run_times": {"this_calculation": ["r²SCAN single point, 5 runs (2 atoms): from 3 s (2,250 k-points, light settings) to 6 s (8,640 k-points) on 4 vCPUs, summing to 21 s.", "r²SCAN relaxation, 2 runs (2 atoms): 6 s (3,888 k-points, 6 steps) and 8 s (8,640 k-points, 4 steps) on 4 vCPUs (AMD EPYC).", "HSEsol single point, 3 runs (2 atoms, 1,764 k-points): from 36 s to 1.8 min (spin-polarised) on 16 vCPUs (AMD EPYC), summing to 3.4 min.", "HSEsol relaxation (2 atoms, 1,764 k-points, 5 steps): 2.7 min on 16 vCPUs (AMD EPYC).", "Together these used 1.7 vCPU-hours."]}}